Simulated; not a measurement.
{"material": "amorphous SiO₂/largely crystalline HfO₂ with an oxide layer of 50% Ce and 50% In", "family": "dipole layers between amorphous silica and largely crystalline hafnia", "design": {"dopant": "Ce", "codopant": "In", "share": 50}, "added_cations_1e14_per_cm2": {"Ce": 3.63, "In": 3.63}, "method": "Learned potentials made this structure. NEP89 quenched the two films, and PET-MAD relaxed them, and then, with every mass set to 25 u, melted the middle of the stack at 5000 K, held it at 3200 K for 4.5 ps, cooled it to 1400 K in 9 ps and then to 100 K, and relaxed it. r²SCAN at 500 eV (PAW, Γ point, dipole correction) then relaxed it for up to 12 steps, towards 0.12 eV/Å. Atoms tagged 0 stayed where the potentials put them, and those tagged 2 moved as one body. The undoped stacks' and crystalline oxides' values were calculated beforehand in the DFT code, with the same PAW files. A threshold shift is the vacuum step of a blank, which is the same stack with a layer of HfO₂, less this stack's.", "check_against_measurements": "This method missed its check: for six elements, differences between mean shifts were 0.32 V off, where 0.25 was allowed and predicting no change gives 0.44. That supports a large change's direction, and not its size. The other quantities are unchecked. No measured shift was compared for Ce. No measured shift was compared for In.", "limits": "There is no silicon channel, gate metal or fixed charge, and the layer was put at the interface by hand. The potentials have no explicit long-range electrostatics. PET-MAD's energies favour large dipoles more than r²SCAN's do, so it probably exaggerates differences between layers. The slab's free faces can set its gap. The melt's height is fixed by an assumed volume for each oxide, which the added thickness mostly repeats.", "note": "This is one small glass. Its step scatters from glass to glass by 0.6 to 1.2 V, depending on the layer, so only the mean of many is a prediction. A state's shares are as the DFT code divides it among the atoms, and another division would give other shares.", "zero_of_the_shifts": "The blank only adds HfO₂ to HfO₂, which should shift nothing, yet its vacuum step lies 0.26 ± 0.05 V from that of the stack with no layer, for an unknown cause. So the zero of these shifts is unsure by about that much, and those from the blank were mostly more negative than the measured ones.", "threshold_shift_of_all_cells_V": {"mean": -0.339, "standard_error": 0.061, "cells": 121, "mean_from_the_stack_with_no_layer": -0.083}, "r2SCAN": {"vacuum_step_hafnia_less_silica_eV": -1.638, "slab_gap_eV": 1.517, "highest_filled_state_shares": {"O": 0.91, "Si": 0.0, "Hf": 0.03, "Ce": 0.05, "In": 0.01}, "lowest_empty_state_shares": {"O": 0.04, "Si": 0.0, "Hf": 0.0, "Ce": 0.96, "In": 0.0}, "threshold_shift_V": 0.754, "largest_force_left_eV_per_angstrom": 0.118, "dopants": {"Ce": {"effective_coordination_number": 5.1, "oxygen_bond_angstrom": 2.233, "share_of_its_oxygens_on_Si": 0.29, "share_of_its_oxygens_on_Hf": 0.53}, "In": {"effective_coordination_number": 4.55, "oxygen_bond_angstrom": 2.108, "share_of_its_oxygens_on_Si": 0.06, "share_of_its_oxygens_on_Hf": 0.82}}, "Si_O_Si_bridges": 45, "oxygens_on_one_Si": 6, "O_O_bonds": 0}, "structure_from_the_learned_potentials": {"cell_angstrom": [10.5, 10.5, 29.0], "elements": "O Si O O O O Si O O O Si O O Si O O Si Si Si O O Si O O O Si Si O Si O O O Si O O Si Si O O Si O Si O Si O O O O Si Si O O Si O O Si O O Si O O O O O O O Si O O O Si O O O Hf O O O O O Hf O O Hf O O Hf O O O Hf O O O Hf O O O Hf O Hf O O O O O O O O O O O Hf O O Hf Hf Hf O O Hf O O Hf Hf Hf Hf Hf Hf Hf O O O Hf Hf Hf O O O O O O Hf O O O O Ce Ce In O O Ce O O O O Ce O In O In O O O In", "tags": "0100100010110011011101001011001101001001100010000001001000010111011011111122122211121122122121122121112221121222221121222221212221111111211112121111111111111111111111", "positions_angstrom": [[7.891, 5.193, 6.268], [9.378, 1.832, 10.278], [6.822, 0.282, 7.997], [1.609, 0.13, 7.948], [1.734, 2.115, 10.158], [0.536, 1.276, 5.826], [8.693, 3.921, 6.932], [8.406, 7.182, 7.969], [3.495, 9.154, 11.936], [0.491, 7.145, 7.861], [8.831, 4.679, 10.044], [7.839, 1.749, 9.807], [2.058, 3.404, 5.318], [9.74, 7.282, 8.908], [9.651, 6.115, 10.065], [7.153, 9.004, 9.818], [4.563, 2.6, 8.206], [2.356, 8.032, 11.503], [5.331, 6.085, 14.129], [7.317, 4.864, 10.58], [5.439, 8.671, 7.701], [10.0, 9.441, 11.007], [3.94, 5.146, 5.179], [1.858, 6.798, 5.588], [2.551, 4.842, 9.502], [4.308, 0.776, 5.878], [6.108, 5.796, 11.166], [0.916, 8.898, 11.574], [6.03, 9.64, 8.851], [7.02, 7.79, 5.795], [6.104, 9.706, 12.106], [4.331, 1.164, 12.041], [7.302, 1.797, 8.264], [9.855, 8.771, 9.548], [4.41, 7.724, 5.433], [0.564, 7.515, 6.265], [7.185, 8.722, 11.416], [9.622, 7.086, 5.637], [4.414, 2.258, 5.129], [2.755, 3.43, 10.329], [1.729, 9.788, 14.326], [1.221, 1.483, 8.75], [6.127, 2.892, 8.304], [3.434, 6.524, 5.915], [5.695, 5.251, 12.662], [3.928, 3.719, 7.252], [5.436, 10.142, 5.52], [4.317, 1.161, 7.469], [8.194, 6.815, 6.388], [3.628, 3.622, 5.663], [8.135, 2.38, 6.98], [4.9, 7.597, 13.77], [0.884, 2.815, 6.247], [3.536, 6.479, 7.525], [10.12, 1.437, 8.897], [1.424, 10.497, 6.326], [8.848, 4.271, 8.492], [2.868, 0.084, 5.59], [5.616, 8.594, 6.084], [9.561, 3.388, 10.801], [0.703, 9.109, 6.007], [6.807, 7.191, 11.558], [4.062, 0.884, 14.829], [4.844, 10.154, 9.841], [10.112, 3.799, 6.158], [4.08, 2.737, 9.707], [3.452, 6.185, 9.203], [1.507, 2.741, 7.763], [4.916, 5.96, 10.017], [8.741, 8.926, 11.944], [4.67, 10.218, 11.468], [2.73, 7.446, 10.003], [2.752, 2.489, 17.083], [8.104, 8.592, 18.14], [10.017, 0.486, 22.342], [8.27, 9.869, 22.055], [9.947, 0.985, 20.162], [6.518, 9.547, 23.866], [8.268, 7.146, 21.863], [8.265, 1.896, 21.855], [1.498, 7.757, 16.712], [0.114, 6.805, 18.037], [8.48, 0.958, 17.917], [4.766, 8.4, 23.444], [5.083, 8.334, 18.89], [1.017, 0.657, 18.182], [1.266, 8.402, 23.447], [1.266, 4.623, 22.057], [5.502, 9.286, 15.944], [4.766, 9.87, 22.052], [8.266, 3.147, 23.441], [8.646, 3.583, 18.682], [8.267, 4.621, 22.055], [2.222, 3.02, 14.365], [8.438, 7.152, 19.539], [3.018, 1.855, 23.811], [3.021, 7.106, 23.82], [10.029, 8.602, 19.919], [6.517, 5.735, 22.346], [3.087, 0.556, 20.141], [6.734, 4.446, 18.039], [0.846, 3.676, 18.825], [4.764, 4.622, 22.056], [6.513, 7.107, 23.814], [6.516, 1.855, 23.809], [4.829, 5.279, 18.198], [8.125, 5.936, 17.87], [4.763, 7.147, 21.86], [2.856, 6.046, 20.176], [4.764, 1.896, 21.855], [10.013, 1.854, 23.814], [1.266, 9.871, 22.054], [3.016, 0.486, 22.34], [1.263, 7.149, 21.865], [3.05, 7.34, 15.498], [8.113, 1.948, 19.734], [8.268, 8.399, 23.446], [3.837, 9.039, 14.752], [3.015, 9.548, 23.867], [1.263, 1.898, 21.857], [4.765, 3.147, 23.441], [10.018, 9.546, 23.87], [10.014, 7.104, 23.823], [1.068, 7.171, 19.824], [10.016, 5.737, 22.349], [1.446, 1.934, 19.636], [1.265, 3.149, 23.443], [6.518, 0.484, 22.339], [3.015, 5.737, 22.348], [9.811, 9.958, 18.38], [2.225, 8.233, 18.654], [4.106, 5.027, 14.522], [6.564, 0.728, 20.261], [8.631, 2.12, 16.168], [4.758, 6.679, 19.701], [4.833, 1.883, 19.758], [6.516, 4.295, 23.869], [6.658, 6.123, 20.14], [0.069, 9.198, 16.705], [9.943, 5.887, 20.228], [6.702, 3.016, 16.749], [10.016, 4.294, 23.871], [10.078, 4.815, 17.748], [3.014, 4.295, 23.871], [3.237, 3.105, 19.708], [4.916, 0.92, 18.015], [8.4, 8.673, 14.962], [10.14, 9.328, 14.405], [4.004, 2.764, 13.452], [7.058, 7.915, 16.318], [6.404, 6.143, 15.369], [7.382, 1.284, 14.94], [1.85, 1.173, 15.867], [9.856, 0.572, 11.222], [2.231, 6.854, 12.589], [2.837, 9.612, 16.565], [1.697, 5.43, 16.748], [1.965, 5.629, 14.378], [0.504, 7.135, 14.962], [2.909, 4.326, 18.011], [6.329, 3.229, 19.616], [5.759, 0.916, 16.109], [9.655, 3.863, 16.103], [2.917, 3.774, 11.874], [10.156, 1.039, 15.358], [3.697, 9.754, 18.433]]}, "structure_after_r2SCAN": {"cell_angstrom": [10.5, 10.5, 29.0], "elements": "O Si O O O O Si O O O Si O O Si O O Si Si Si O O Si O O O Si Si O Si O O O Si O O Si Si O O Si O Si O Si O O O O Si Si O O Si O O Si O O Si O O O O O O O Si O O O Si O O O Hf O O O O O Hf O O Hf O O Hf O O O Hf O O O Hf O O O Hf O Hf O O O O O O O O O O O Hf O O Hf Hf Hf O O Hf O O Hf Hf Hf Hf Hf Hf Hf O O O Hf Hf Hf O O O O O O Hf O O O O Ce Ce In O O Ce O O O O Ce O In O In O O O In", "tags": "0100100010110011011101001011001101001001100010000001001000010111011011111122122211121122122121122121112221121222221121222221212221111111211112121111111111111111111111", "positions_angstrom": [[7.891, 5.193, 6.268], [9.371, 1.84, 10.278], [6.822, 0.282, 7.997], [1.609, 0.13, 7.948], [1.742, 2.088, 10.156], [0.536, 1.276, 5.826], [8.693, 3.921, 6.932], [8.406, 7.182, 7.969], [3.455, 9.018, 11.963], [0.491, 7.145, 7.861], [8.84, 4.677, 10.035], [7.835, 1.768, 9.805], [2.058, 3.404, 5.318], [9.74, 7.282, 8.908], [9.657, 6.121, 10.073], [7.124, 8.947, 9.811], [4.563, 2.6, 8.206], [2.279, 7.968, 11.407], [5.107, 5.676, 14.0], [7.321, 4.821, 10.537], [5.439, 8.671, 7.701], [9.97, 9.452, 10.937], [3.94, 5.146, 5.179], [1.858, 6.798, 5.588], [2.533, 4.833, 9.512], [4.308, 0.776, 5.878], [6.082, 5.699, 11.127], [0.912, 8.909, 11.393], [6.03, 9.64, 8.851], [7.02, 7.79, 5.795], [6.05, 9.566, 12.102], [4.282, 1.052, 11.905], [7.302, 1.797, 8.264], [9.783, 8.799, 9.481], [4.41, 7.724, 5.433], [0.564, 7.515, 6.265], [7.144, 8.616, 11.391], [9.622, 7.086, 5.637], [4.414, 2.258, 5.129], [2.739, 3.421, 10.343], [1.361, 9.308, 14.139], [1.221, 1.483, 8.75], [6.127, 2.892, 8.304], [3.434, 6.524, 5.915], [5.644, 5.015, 12.544], [3.928, 3.719, 7.252], [5.436, 10.142, 5.52], [4.317, 1.161, 7.469], [8.194, 6.815, 6.388], [3.628, 3.622, 5.663], [8.135, 2.38, 6.98], [4.691, 7.186, 13.65], [0.884, 2.815, 6.247], [3.536, 6.479, 7.525], [10.118, 1.444, 8.901], [1.424, 10.497, 6.326], [8.848, 4.271, 8.492], [2.868, 0.084, 5.59], [5.616, 8.594, 6.084], [9.578, 3.394, 10.804], [0.703, 9.109, 6.007], [6.795, 7.081, 11.575], [3.69, 0.333, 14.561], [4.804, 10.052, 9.829], [10.112, 3.799, 6.158], [4.077, 2.762, 9.71], [3.45, 6.156, 9.176], [1.507, 2.741, 7.763], [4.911, 5.92, 9.975], [8.721, 8.859, 11.871], [4.632, 10.076, 11.452], [2.736, 7.442, 9.925], [2.551, 1.938, 16.72], [7.694, 8.067, 17.944], [9.568, -0.104, 22.044], [7.821, 9.28, 21.757], [9.497, 0.395, 19.859], [6.069, 8.958, 23.569], [7.819, 6.556, 21.565], [7.816, 1.307, 21.558], [1.154, 7.177, 16.44], [-0.164, 6.158, 17.74], [8.004, 0.384, 17.622], [4.318, 7.811, 23.146], [4.791, 7.734, 18.596], [0.583, 0.148, 17.862], [0.817, 7.812, 23.15], [0.817, 4.034, 21.76], [5.051, 8.804, 15.814], [4.317, 9.281, 21.754], [7.817, 2.558, 23.144], [8.207, 3.002, 18.356], [7.818, 4.032, 21.757], [1.889, 2.574, 14.142], [7.994, 6.591, 19.313], [2.569, 1.265, 23.513], [2.572, 6.516, 23.522], [9.663, 8.02, 19.605], [6.068, 5.145, 22.048], [2.643, -0.022, 19.843], [6.307, 3.936, 17.726], [0.434, 3.066, 18.432], [4.315, 4.033, 21.758], [6.064, 6.517, 23.517], [6.067, 1.266, 23.511], [4.397, 4.72, 17.906], [7.758, 5.395, 17.647], [4.314, 6.558, 21.562], [2.426, 5.415, 19.911], [4.315, 1.307, 21.557], [9.564, 1.264, 23.516], [0.817, 9.282, 21.757], [2.567, -0.104, 22.042], [0.814, 6.56, 21.567], [2.706, 6.823, 15.209], [7.648, 1.377, 19.423], [7.819, 7.81, 23.148], [3.453, 8.571, 14.491], [2.566, 8.958, 23.57], [0.814, 1.309, 21.56], [4.316, 2.558, 23.143], [9.569, 8.957, 23.573], [9.565, 6.515, 23.526], [0.673, 6.593, 19.523], [9.567, 5.148, 22.051], [1.015, 1.353, 19.353], [0.816, 2.56, 23.146], [6.069, -0.106, 22.042], [2.566, 5.148, 22.05], [9.383, 9.414, 18.116], [1.971, 7.559, 18.394], [3.883, 4.602, 14.314], [6.114, 0.168, 19.978], [8.21, 1.555, 15.875], [4.306, 6.107, 19.4], [4.384, 1.352, 19.472], [6.067, 3.706, 23.571], [6.201, 5.526, 19.852], [-0.328, 8.569, 16.509], [9.508, 5.326, 19.933], [6.239, 2.502, 16.444], [9.567, 3.705, 23.573], [9.632, 4.234, 17.438], [2.566, 3.706, 23.573], [2.772, 2.538, 19.402], [4.537, 0.357, 17.775], [7.918, 8.146, 14.731], [9.721, 8.746, 14.246], [3.768, 2.398, 13.464], [6.621, 7.478, 16.172], [6.061, 5.641, 15.333], [6.941, 0.797, 14.635], [1.471, 0.633, 15.606], [9.801, 0.562, 11.215], [2.055, 6.779, 12.444], [2.419, 9.066, 16.331], [1.368, 4.874, 16.328], [1.712, 5.199, 14.018], [0.158, 6.628, 14.67], [2.482, 3.756, 17.667], [5.892, 2.666, 19.278], [5.36, 0.407, 15.879], [9.193, 3.316, 15.787], [2.8, 3.726, 11.902], [9.725, 0.44, 15.173], [3.39, 9.154, 18.132]]}, "run_times": ["melt and quench of 2 cells with the learned potential PET-MAD, 64 runs (166 atoms): 2,064 to 6,425 s each on 4 vCPUs (AMD EPYC, Intel Xeon).", "r²SCAN relaxation, 127 runs (166 atoms): 439 to 4,465 s each on 16 vCPUs (AMD EPYC, Intel Xeon).", "HSE06 single point, 4 runs (166 atoms): 802 to 1,595 s each on 16 vCPUs (AMD EPYC, Intel Xeon).", "r²SCAN relaxation, with no result as it passed its time limit: 21,604 s on 16 vCPUs (AMD EPYC)."]}